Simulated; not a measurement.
{"material": "TiGe₂ on 3C-SiC(001)", "family": "contacts to silicon carbide", "design": {"semiconductor": "3C-SiC", "face": "(001)", "contact": "TiGe2"}, "name": "TiGe₂ on 3C-SiC(001)", "semiconductor": "3C-SiC", "semiconductor_face": "(001)", "contact": "TiGe2", "contact_structure": "C54", "contact_space_group": "Fddd", "spin": "none, so any magnetic order is left out", "terminating_element": null, "segregated_element": null, "method": "Periodic cells of alternating semiconductor and contact, each with two interfaces and its own orientation of the contact, which takes the strain. The learned potential PET-MAD chose each cell's endings and arrangement. Our DFT code then relaxed all but the semiconductor's middle in r²SCAN (PAW, 480 eV). A barrier joins r²SCAN's Fermi level to the bulk's HSE06 band edges through the electrostatic potential in that middle, with spin–orbit coupling in the valence edge. It and the interface energy are means of the cell's two interfaces. The interface energy is against the bulk semiconductor and the strained contact, whose strain energy is the learned potential's, at the chemical potentials given, which are in the middle of any range that is left free, and against the pure element for any added atoms. That with no reservoir has each cell at the potentials that favour it least, of those that the two crystals allow. A relaxation has settled once its forces are under 0.12 eV/Å and the next step promises under 0.03 eV, or once they are under 0.35 eV/Å and two steps have gained under 0.03 eV.", "check_against_measurements": {"summary": "This method failed its comparison with measurements on such contacts. Against 8 published barriers of cleanly laid or reacted contacts on bare 6H-SiC, it was 0.39 eV off (root mean square), and 0.18 eV too high on average. Seven more, on oxygen-covered 3C-SiC, were 0.71 eV too low. Over all 15, the difference between two contacts was 0.51 eV off, which is worse than the 0.41 eV of predicting none, and had the right sign in only 12 of 23 pairs that differ by 0.2 eV or more. Most compounds, and interface energies, are unchecked. The calculated gaps are 0.11 to 0.14 eV under the measured ones in Hara's thesis (Kyoto University). So these values are this method's, and aren't known to be a real contact's.", "properties": {}}, "notes": ["with one cell, the barrier is that of the arrangement found, and another search could give a different one", "every interface is clean and at 0 K; the search lets the outer 3 to 4 Å of each crystal mix, which for a reactive metal can take up most or all of the contact, as that may be only 11 Å thick", "the search is short and can miss the lowest arrangement, and the barriers have no image lowering or band bending", "the k-mesh is shifted to leave out the zone's centre, so states at a band's very edge aren't sampled; a negative barrier means that the Fermi level lies in the band, and its size is rough", "VASP supplied the band edges' small steps from the k-mesh to the true extrema, and the spin–orbit shift"], "electron_barrier_eV": 0.4, "hole_barrier_eV": 1.82, "hse06_band_gap_eV": 2.22, "interface_energy_J_per_m2": 2.29, "interface_energy_with_no_reservoir_J_per_m2": 2.89, "values_are": "means over the cells", "cells_without_a_result": 0, "barrier_standard_error_eV": 0.27, "barrier_standard_error_is": "from the 0.27 eV by which such a contact's cells usually scatter", "chemical_potentials_against_the_elements_eV": {"Si": -0.36, "C": -0.36, "Ti": -0.6, "Ge": -0.3}, "cells": [{"contact_face": "(100)", "contact_strains_percent": [1.0, -0.4], "area_angstrom2": 37.9, "formula": "C36Ge18Si39Ti12", "electron_barrier_eV": 0.4, "hole_barrier_eV": 1.82, "interface_energy_J_per_m2": 2.29, "rough_electron_barriers_at_the_semiconductors_upper_and_lower_faces_from_the_field_in_its_middle_eV": [0.63, 0.17], "k_mesh": [4, 4, 1], "largest_force_eV_per_angstrom": 0.104, "relaxation_settled": true, "thickest_mixed_layer_angstrom": 0.0, "contact_atoms": 30, "contact_atoms_over_3.6_angstrom_from_the_semiconductors": 18, "structure_from_the_learned_potential": {"lattice_angstrom": [[6.157, 0.0, 0.0], [0.0, 6.157, 0.0], [-2.403, -2.018, 33.874]], "species": ["Ge", "Ge", "Ti", "Ge", "Ge", "Ti", "Ti", "Ge", "Ge", "Ti", "Si", "Si", "Si", "Si", "C", "C", "C", "C", "Si", "Si", "Si", "Si", "C", "C", "C", "C", "Si", "Si", "Si", "Si", "C", "C", "C", "C", "Si", "Si", "Si", "Si", "C", "C", "C", "C", "Si", "Si", "Si", "Si", "C", "C", "C", "C", "Si", "Si", "Si", "Si", "C", "C", "C", "C", "Si", "Si", "Si", "Si", "C", "C", "C", "C", "Si", "Si", "Si", "Si", "C", "C", "C", "C", "Si", "Si", "Si", "Si", "C", "C", "C", "C", "Si", "Si", "Si", "Ti", "Ti", "Ge", "Ge", "Ti", "Ti", "Ge", "Ge", "Ge", "Ge", "Ti", "Ti", "Ge", "Ge", "Ge", "Ge", "Ti", "Ti", "Ge", "Ge"], "cartesian_positions_angstrom": [[0.26, 3.741, -15.052], [4.313, 5.846, -14.979], [2.276, 1.713, -14.979], [4.287, 2.78, -13.778], [0.381, 0.536, -13.685], [2.295, 4.77, -13.648], [5.42, 4.721, -12.638], [0.944, 2.694, -12.638], [3.684, 0.605, -12.317], [3.209, 2.993, -11.339], [1.272, 4.694, -10.478], [1.207, 1.541, -10.352], [4.97, 1.458, -10.273], [4.86, 4.652, -10.242], [1.552, 3.119, -9.339], [1.524, 0.006, -9.292], [4.587, 3.056, -9.261], [4.643, 6.152, -9.17], [3.064, 0.006, -8.196], [0.011, 3.086, -8.187], [3.059, 3.086, -8.176], [0.027, 6.155, -8.12], [3.06, 1.546, -7.1], [3.066, 4.624, -7.097], [0.014, 1.557, -7.078], [0.01, 4.605, -7.072], [4.612, 1.547, -5.999], [4.612, 4.617, -5.995], [1.543, 1.546, -5.98], [1.544, 4.612, -5.98], [1.539, 0.001, -4.903], [1.542, 3.079, -4.894], [4.616, 0.003, -4.912], [4.614, 3.081, -4.906], [3.079, 3.079, -3.81], [3.079, 0.0, -3.81], [6.157, 3.079, -3.81], [6.157, 0.0, -3.81], [3.079, 4.618, -2.721], [3.079, 1.539, -2.721], [6.157, 4.618, -2.721], [6.157, 1.539, -2.721], [4.618, 1.539, -1.633], [4.618, 4.618, -1.633], [1.539, 1.539, -1.633], [1.539, 4.618, -1.633], [4.618, 3.079, -0.544], [4.618, 0.0, -0.544], [1.539, 3.079, -0.544], [1.539, 0.0, -0.544], [0.0, 0.0, 0.544], [0.0, 3.079, 0.544], [3.079, 0.0, 0.544], [3.079, 3.079, 0.544], [0.0, 1.539, 1.633], [0.0, 4.618, 1.633], [3.079, 1.539, 1.633], [3.079, 4.618, 1.633], [1.539, 4.618, 2.721], [1.539, 1.539, 2.721], [4.618, 4.618, 2.721], [4.618, 1.539, 2.721], [1.539, 0.0, 3.81], [1.539, 3.079, 3.81], [4.618, 0.0, 3.81], [4.618, 3.079, 3.81], [3.085, 3.074, 4.903], [3.087, -0.001, 4.905], [6.151, 3.078, 4.9], [6.149, -0.002, 4.894], [6.134, 1.531, 5.982], [3.079, 4.613, 5.993], [6.157, 4.626, 5.992], [3.102, 1.538, 6.001], [1.521, 1.539, 7.028], [4.62, 4.602, 7.075], [1.535, 4.592, 7.093], [4.638, 1.565, 7.146], [1.48, 3.046, 8.091], [1.569, 0.007, 8.121], [4.598, 6.122, 8.219], [4.676, 3.13, 8.243], [3.015, 2.803, 9.06], [0.063, 0.156, 9.213], [2.998, 0.341, 9.327], [0.232, 2.703, 9.749], [4.568, 4.593, 10.028], [0.998, 4.721, 11.186], [5.011, 0.928, 11.308], [2.965, 2.701, 11.484], [2.99, 5.845, 12.429], [0.989, 1.548, 12.422], [5.012, 3.84, 12.538], [1.911, 3.784, 13.748], [4.021, 1.7, 13.819], [6.055, 5.839, 13.802], [6.043, 2.767, 15.038], [3.993, 4.793, 15.039], [1.906, 0.73, 15.068], [5.014, 0.713, 16.325], [0.936, 4.787, 16.327], [2.966, 2.759, 16.326], [2.962, 5.831, 17.602], [0.93, 1.722, 17.615], [4.995, 3.831, 17.597]]}, "structure_relaxed_in_r2scan": {"lattice_angstrom": [[6.157, 0.0, 0.0], [0.0, 6.157, 0.0], [-2.426, -1.982, 33.746]], "species": ["Ge", "Ge", "Ti", "Ge", "Ge", "Ti", "Ti", "Ge", "Ge", "Ti", "Si", "Si", "Si", "Si", "C", "C", "C", "C", "Si", "Si", "Si", "Si", "C", "C", "C", "C", "Si", "Si", "Si", "Si", "C", "C", "C", "C", "Si", "Si", "Si", "Si", "C", "C", "C", "C", "Si", "Si", "Si", "Si", "C", "C", "C", "C", "Si", "Si", "Si", "Si", "C", "C", "C", "C", "Si", "Si", "Si", "Si", "C", "C", "C", "C", "Si", "Si", "Si", "Si", "C", "C", "C", "C", "Si", "Si", "Si", "Si", "C", "C", "C", "C", "Si", "Si", "Si", "Ti", "Ti", "Ge", "Ge", "Ti", "Ti", "Ge", "Ge", "Ge", "Ge", "Ti", "Ti", "Ge", "Ge", "Ge", "Ge", "Ti", "Ti", "Ge", "Ge"], "cartesian_positions_angstrom": [[0.307, 3.686, -15.043], [4.365, 5.734, -14.993], [2.31, 1.646, -14.957], [4.374, 2.67, -13.819], [0.37, 0.496, -13.71], [2.317, 4.698, -13.613], [5.429, 4.648, -12.648], [1.011, 2.62, -12.647], [3.688, 0.506, -12.342], [3.294, 2.977, -11.452], [1.273, 4.689, -10.495], [1.196, 1.546, -10.368], [4.957, 1.457, -10.3], [4.882, 4.644, -10.272], [1.538, 3.118, -9.342], [1.536, 0.009, -9.308], [4.598, 3.059, -9.253], [4.643, 6.142, -9.188], [3.066, 0.003, -8.205], [0.005, 3.084, -8.18], [3.057, 3.087, -8.191], [0.027, 6.152, -8.132], [3.06, 1.544, -7.103], [3.064, 4.622, -7.098], [0.014, 1.551, -7.077], [0.011, 4.607, -7.071], [4.61, 1.546, -6.005], [4.609, 4.618, -6.0], [1.544, 1.544, -5.984], [1.546, 4.613, -5.983], [1.54, 0.0, -4.9], [1.543, 3.079, -4.894], [4.615, 0.004, -4.912], [4.614, 3.081, -4.907], [3.079, 3.079, -3.81], [3.079, 0.0, -3.81], [6.157, 3.079, -3.81], [6.157, 0.0, -3.81], [3.079, 4.618, -2.721], [3.079, 1.539, -2.721], [6.157, 4.618, -2.721], [6.157, 1.539, -2.721], [4.618, 1.539, -1.633], [4.618, 4.618, -1.633], [1.539, 1.539, -1.633], [1.539, 4.618, -1.633], [4.618, 3.079, -0.544], [4.618, 0.0, -0.544], [1.539, 3.079, -0.544], [1.539, 0.0, -0.544], [0.0, 0.0, 0.544], [0.0, 3.079, 0.544], [3.079, 0.0, 0.544], [3.079, 3.079, 0.544], [0.0, 1.539, 1.633], [0.0, 4.618, 1.633], [3.079, 1.539, 1.633], [3.079, 4.618, 1.633], [1.539, 4.618, 2.721], [1.539, 1.539, 2.721], [4.618, 4.618, 2.721], [4.618, 1.539, 2.721], [1.539, 0.0, 3.81], [1.539, 3.079, 3.81], [4.618, 0.0, 3.81], [4.618, 3.079, 3.81], [3.085, 3.079, 4.906], [3.085, 0.001, 4.907], [6.15, 3.085, 4.906], [6.15, 0.0, 4.896], [6.135, 1.53, 5.981], [3.079, 4.618, 5.996], [6.151, 4.637, 6.0], [3.097, 1.54, 6.0], [1.52, 1.548, 7.042], [4.614, 4.621, 7.088], [1.535, 4.596, 7.096], [4.633, 1.567, 7.135], [1.47, 3.055, 8.109], [1.585, 0.006, 8.134], [4.597, 6.146, 8.26], [4.651, 3.13, 8.211], [3.007, 2.868, 9.064], [0.099, 0.126, 9.227], [2.986, 0.372, 9.372], [0.055, 2.67, 9.688], [4.6, 4.624, 10.127], [0.992, 4.623, 11.183], [5.045, 0.85, 11.348], [3.008, 2.647, 11.454], [2.954, 5.794, 12.351], [0.986, 1.576, 12.459], [5.021, 3.748, 12.568], [1.968, 3.747, 13.743], [4.009, 1.635, 13.793], [6.058, 5.792, 13.718], [6.07, 2.706, 14.959], [4.025, 4.754, 15.007], [1.912, 0.682, 15.006], [5.04, 0.669, 16.258], [0.954, 4.741, 16.254], [2.968, 2.724, 16.252], [2.994, 5.777, 17.524], [0.946, 1.677, 17.508], [5.016, 3.789, 17.508]]}}], "notes_on_the_results": {"notes": ["the search could add or remove atoms at the chemical potentials given, as if from a reservoir, and the interface energy includes what that gained; had the two crystals been their only source, with pure elements left over, the same cells would give 2.89 J/m², or less if those elements reacted in turn"]}, "run_times": ["structure search with the learned potential PET-MAD (105 atoms): 613 s on 16 vCPUs (AMD EPYC).", "r²SCAN relaxation in our DFT code (105 atoms): 95 s on 16 vCPUs (AMD EPYC).", "r²SCAN single point in our DFT code (105 atoms): 167 s on 16 vCPUs (AMD EPYC)."]}